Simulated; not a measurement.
{"formula": "Tl3DyY2Se6", "space_group": "C2/m", "property": "refractive index and optical absorption", "method": {"name": "r²SCAN+rVV10 by independent particles, moved to HSE06's gap, without excitons, local fields, phonons or spin–orbit coupling", "program": "our DFT code", "known_error": "We have no test with 4f electrons held in the core, and in our tests on 54 other crystals with direct gaps over 1.2 eV, it missed the refractive index measured below the gap by 3% on average."}, "notes": ["If p, d or f levels of Tl form a band edge, spin–orbit coupling mixes them, which can brighten a weak or forbidden transition, though not one that parity forbids. The 4f electrons of Dy are held in the core, so every transition from or to them is missing, and the real crystal can absorb light below these onsets.", "The onsets share the error of HSE06's gap. In our tests on six semiconductors with 4f electrons in the core, HSE06's gap was narrower than the measured one, mostly an edge of absorption, by 0.35 eV on average and by up to 0.6.", "Coordinates of k are in the reciprocal axes of the conventional cell.", "The remaining notes are on the crystal's structure and ground state.", "Dy is calculated as trivalent, with its 4f electrons held in the core, so their moment and levels are left out. Its PAW file is pslibrary's, regenerated with an added f projector that was set by agreement with VASP.", "The gap in r²SCAN+rVV10 is typically 20 to 30% too narrow, by our tests.", "The ground state's values with spin–orbit coupling are our DFT code's without it, plus the changes that VASP finds in r²SCAN, since our DFT code can't add it with our PAW files that hold 4f electrons in the core."], "caution": "Some of these results are doubtful; see the notes after them.", "values": {"refractive_index_at_long_wavelengths": 2.72, "electronic_permittivity": 7.4, "refractive_index_at_589_nm": 2.97, "refractive_index_at_589_nm_by_polarisation": {"along a": 2.92, "along b": 2.93, "perpendicular to the ab plane": 3.06}, "birefringence_at_long_wavelengths": 0.101, "birefringence_at_589_nm": 0.131, "abbe_number": null, "onset_of_direct_absorption_at_1_per_μm_eV": 2.91, "onset_above_band_gap_eV": 1.17, "onset_of_direct_absorption_at_10_per_μm_eV": 3.44, "direct_absorption_at_589_nm_per_μm": 0, "efficiency_of_an_ideal_solar_cell_0.5_μm_thick_by_direct_absorption_percent": 3.4}, "structure": {"cell": {"a": 7.165, "b": 12.411, "c": 8.055, "beta": 107.25}, "sites": [["Tl", "2a", 0, 0, 0], ["Tl", "4g", 0, 0.3333, 0], ["Dy", "2d", 0, 0.5, 0.5], ["Y", "4h", 0, 0.1667, 0.5], ["Se", "4i", 0.2361, 0, 0.7061], ["Se", "8j", 0.2351, 0.3337, 0.7061]], "relaxed_in": "r²SCAN+rVV10", "starting_structure": "a calculated one from the Alexandria database"}, "ground_state": {"method": "r²SCAN+rVV10", "program": "our DFT code", "energy_above_hull_meV_per_atom": 0, "magnetic_order_without_4f_moments": "none"}, "notes_on_the_results": {"notes": ["Every transition is moved up by 0.29 eV, which makes the least direct gap 2.25 eV, as in HSE06. The band gap in HSE06 is 1.74 eV, and without phonons nothing is absorbed between the two.", "The transition across r²SCAN+rVV10's least direct gap, at a point near k = (0, 0.11, 0.5), is forbidden or nearly so: its Kane energy 2|p|²/m is under 0.01 eV. The first transition at that point whose mean Kane energy is 1 eV or more lies 1.27 eV higher.", "Direct absorption that is under 1 per μm, but can still matter in a thick piece, begins at the least direct gap of 2.25 eV.", "The polarisations' onsets lie close together: their spread, from where one reaches 1 per μm to where all do, is 0.06 eV.", "Up to 9 eV, the mean ε₂, smoothed by 0.1 eV, has peaks of 15 at 3.9 eV, 16 at 4.6 eV and 3.5 at 8.1 eV.", "The mean index rises by 0.2316 from 656 to 486 nm, for an Abbe number of 8.5, which doesn't count, since the crystal absorbs at or near those wavelengths.", "Sunlight (AM1.5G) offers 21.4 mA/cm² above the band gap of 1.74 eV, of which a film 500 nm thick on a mirror, with no reflection at its front, absorbs 2.7 by direct transitions. With only the radiative loss of a perfect absorber with that gap, a film's efficiency would be 3.4%. With so indirect a gap a real film also absorbs with a phonon's help, as silicon does, and could be far more efficient.", "Spin–orbit coupling, which is left out, narrows the least direct gap by an estimated 0.24 eV, and may move the onsets by as much. The absorption at 589 nm could then be much stronger."]}, "run_times": {"this_property": ["Our DFT code, HSE06 single point with band energies (12 atoms, 48 k-points, bands at 6 k-points): 4.6 min on 16 vCPUs (Intel Xeon).", "Our DFT code, r²SCAN+rVV10 single point with independent-particle optics (12 atoms, 48 k-points, 160 bands, k·p interpolation between the k-points): 3.5 min on 4 vCPUs (Intel Xeon).", "Our DFT code, r²SCAN+rVV10 single point with independent-particle optics (12 atoms, 48 k-points, 1 k-point for the optics, 38 empty bands): 70 s on 4 vCPUs (Intel Xeon).", "Together these used 92 vCPU-minutes."]}}